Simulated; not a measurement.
{"formula": "Ni2CoSi", "space_group": "P4/mmm", "property": "magnetic ground state among collinear orders", "method": {"name": "r²SCAN", "program": "dft", "known_error": "On metals of V to Ni other than oxides and halides in our tests, it told rightly whether a magnet has a net moment or is an antiferromagnet in 82 of 96, made strong magnets' net moments 14% too large on average, and gave moments to 13 of 22 that have no magnetic order. Its competing phases and elements may have used any of our builds. Put on one zero, their energies agreed within 0.13 meV per atom in nine of ten, but about one magnetic run in fifty ended in another state."}, "notes": ["The moments are spins alone, and a site's is that within a sphere whose radius is about 0.4 of its atom's shortest bond.", "r²SCAN puts the magnetic metals Cr, Fe and Co too low in energy beside many of their compounds, so one that has been made can seem unstable, most of all where that element is among its competing phases.", "Plain r²SCAN's moments in the antiferromagnetic metals that we tested were about right where the measured ones are large, but 1 to 2 μB too high where those are about 2 μB or less. Plain r²SCAN also gives moments, small or large, to many metals that have no magnetic order."], "caution": "Some of these results are doubtful; see the notes after them.", "structure": {"cell": {"a": 3.437, "c": 3.534}, "sites": [["Ni", "2e", 0, 0.5, 0.5], ["Co", "1a", 0, 0, 0], ["Si", "1c", 0.5, 0.5, 0]], "relaxed_in": "r²SCAN", "starting_structure": "a calculated one from the Alexandria database"}, "values": {"magnetic_order": "antiferromagnetic", "kind_of_order_is_decided_in_this_method": true, "net_moment_μB_per_formula_unit": 0.0, "site_moments_μB": {"Ni": [0.35, -0.35, 0.0], "Co": [1.13, -1.13], "Si": [0.04, -0.04]}, "list_of_orders": [{"order": "the ground state's order (spins opposed in none of the Co–Co pairs at 3.43 Å and half at 3.54 Å)", "energy_meV_per_magnetic_atom": -11.3}, {"order": "spins opposed in none of the Co–Co pairs at 3.43 Å and all at 3.54 Å", "energy_meV_per_magnetic_atom": -4.6}, {"order": "parallel spins", "energy_meV_per_magnetic_atom": 0}, {"order": "spins opposed in 1/4 of the Co–Co pairs at 3.43 Å and all at 3.54 Å", "energy_meV_per_magnetic_atom": 42}, {"order": "spins opposed in all of the Co–Co pairs at 3.43 Å and none at 3.54 Å", "energy_meV_per_magnetic_atom": 89}]}, "ground_state": {"method": "r²SCAN", "program": "dft", "energy_above_hull_meV_per_atom": 69}, "notes_on_the_results": {"notes": ["By their coarse meshes of k-points, the list's energies can be several meV off.", "Spins are parallel out to 3.44 Å, and opposed in half of the Co–Co pairs at 3.53 Å and in none at 4.86 Å. The spins form (001) layers 3.5 Å apart, two up and two down.", "This is the lowest state found from nine collinear starts. The list's distances and energies, per Co, are from rougher runs with fewer k-points, on the structure relaxed from parallel spins. With the two compared states relaxed and with the full k-points, this state lies 13.4 meV per Co below parallel spins. The list leaves out further states, from +69 up."]}}